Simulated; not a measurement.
{"formula": "SiC", "space_group": "F-43m", "property": "relaxed structure and formation energy", "method": {"name": "r²SCAN", "program": "dft", "known_error": "On alloys and other crystals with few anions or none in our tests, it missed measured formation enthalpies by 0.05 eV per atom and volumes by 1.5% on average. Its competing phases and elements may have used one too. Put on one zero, their energies agreed within 0.13 meV per atom in nine of ten, but about one magnetic run in fifty ended in another state."}, "notes": ["A learned potential took the relaxation's first steps, and DFT finished it. No distortion of lower symmetry was looked for, except any that an order of spins or orbitals brings, so the crystal may be unstable against one.", "The hull is built from a list of measured and predicted phases of these elements, in the same method. Most of those were relaxed by a learned potential and then loosely by DFT, which in a few left the potential's cell as it was.", "The formation energy is relative to diamond Si and graphite.", "The list of phases keeps few compounds that are far from stable, so others may well be bound, and the lowest mixture would then be lower.", "The gap in r²SCAN is typically 20 to 30% too narrow, by our tests."], "caution": "Some of these results are doubtful; see the notes after them.", "structure": {"cell": {"a": 4.356}, "sites": [["Si", "4a", 0, 0, 0], ["C", "4c", 0.25, 0.25, 0.25]], "relaxed_in": "r²SCAN", "before_relaxation": {"source": "a measured one from the Crystallography Open Database", "space_group": "F-43m", "cell": {"a": 4.358}, "sites": [["Si", "4a", 0, 0, 0], ["C", "4c", 0.25, 0.25, 0.25]]}}, "values": {"formation_energy_eV_per_atom": -0.299, "energy_above_hull_meV_per_atom": 0, "cohesive_energy_eV_per_atom": 6.44, "band_gap_eV": 1.71, "gap_is_direct": false, "least_direct_gap_eV": 5.05, "density_g_per_cm3": 3.22, "volume_Å3_per_atom": 10.33, "magnetic_order": "none", "dimensions_of_bonding": 3, "is_polar": false, "nearest_neighbours_Å": {"Si–C": 1.89}, "neighbours": {"Si": "4 C at 1.89 Å [SiC₄ tetrahedron]", "C": "4 Si at 1.89 Å"}, "shortest_distances_of_other_pairs_Å": {"Si–Si": 3.08}, "lowest_mixture_of_other_formulas": [{"formula": "C", "share_of_atoms": 0.5}, {"formula": "Si", "share_of_atoms": 0.5}], "energy_above_that_mixture_meV_per_atom": -299}, "measured": ["Measured at an unlisted temperature: a = 4.358 Å (Burdick and Owen, Journal of the American Chemical Society, 1918; COD 1011031). Cells that old were often given in kX units, and so may be 0.2% too short. The relaxed volume is 0.1% smaller.", "The measured enthalpy of formation is −0.379 ± 0.033 eV per atom, at 298 K, taken here to be of the form with space group F-43m (quoted by Sugie et al., Materials, 2021).", "The measured cohesive energy is 6.48 eV per atom, with the zero-point energy taken out (quoted by Jana and Śmiga, arXiv:2611.38481, 2026).", "The measured band gap is 2.42 eV, at 2 K, taken here to be of the form with space group F-43m (quoted by Camargo-Martínez and Baquero, arXiv:1206.3780, 2012).", "The measured electron mass is 0.677 mₑ, the longitudinal mass, at 45 K, by cyclotron resonance (quoted by the Ioffe Institute's archive of semiconductors).", "The measured electron mass is 0.247 mₑ, the transverse mass, at 45 K, by cyclotron resonance (quoted by the Ioffe Institute's archive of semiconductors).", "The measured hole mass is 0.45 mₑ, a light-hole mass, by cyclotron resonance (quoted by Leveillee et al., arXiv:2301.02323, 2023).", "The measured bulk modulus is 225 GPa (quoted by Jiang et al., Scientific Reports, 2017).", "The measured isotropic shear modulus is 192 GPa (quoted by Sultan et al., Materials, 2022).", "The measured isotropic Young's modulus is 448 GPa (quoted by Sultan et al., Materials, 2022).", "The measured isotropic Poisson's ratio is 0.168 (quoted by Varshney et al., Journal of Advanced Ceramics, 2016).", "The measured Debye temperature is about 1110 K, from the cryogenic heat capacity (assessed by Pässler, Physica Status Solidi (b), 2009).", "The measured pressure of the first change of structure is 66 GPa, to the rock-salt structure, at room temperature, by x-ray diffraction, on a polycrystal (Miozzi et al., arXiv:1808.08201, 2018).", "The measured heat capacity is 13.45 J/(K·mol of atoms), at 298.15 K, from a thermochemical table (quoted by the CRC Handbook of Chemistry and Physics, 2000).", "The measured standard entropy is 8.3 J/(K·mol of atoms), at 298.15 K, from a thermochemical table (quoted by the CRC Handbook of Chemistry and Physics, 2000).", "The measured linear thermal expansion is 2.77 × 10⁻⁶/K, at 300 K (quoted by Adachi, Properties of Semiconductor Alloys, 2009).", "The measured thermal conductivity of the lattice is 500 W/(m K), a lower bound, at room temperature, by time-domain thermoreflectance, on a single crystal (Cheng et al., Nature Communications, 2022).", "The measured highest Raman-active phonon that isn't an LO mode is 795 cm⁻¹, by Raman spectroscopy, on a single crystal (Cheng et al., Nature Communications, 2022).", "The measured static permittivity is 9.72 (quoted by Leveillee et al., arXiv:2301.02323, 2023).", "The measured electronic permittivity is 6.52 (quoted by Leveillee et al., arXiv:2301.02323, 2023).", "The measured refractive index is about 2.554, in the long-wavelength limit, extrapolated from 467–691 nm, at 300 K (quoted by the Ioffe Institute's archive of semiconductors).", "The measured electron mobility is 1000 cm²/(V s), uncorrected, the highest of a range from 700, at room temperature, on a single crystal (Nelson et al., Journal of Applied Physics, 1966).", "The measured binding energy of the core level of its C atoms is 281.3 eV, for the 1s line, counted from the valence band's top, by x-ray and ultraviolet photoemission, on an epitaxial film (King et al., Journal of Electronic Materials, 1999).", "The measured elastic constants are C₁₂ = 132 ± 10 GPa and C₄₄ = 236 GPa (quoted by Shmahlii and Sarikov, arXiv:2605.06574, 2026).", "The measured elastic constant C₁₁ is 395 GPa, by Brillouin scattering (quoted by El Mendili et al., Scientific Reports, 2020).", "A measured enthalpy of formation is usually for about 298 K, and from the elements in their standard states. It includes zero-point motion and the heat that the compound and its elements take up from 0 K, which a calculated formation energy leaves out.", "A measured cohesive energy includes spin–orbit coupling, which usually lowers it, and which matters only with heavier elements. Zero-point motion, which a calculated one leaves out, lowers it too, unless that has been taken out.", "A measured gap includes the effects of vibrations and of spin–orbit coupling, which usually narrow it, and an optical one is lower again by the exciton's binding. Where the gap is indirect, a value that isn't said to be direct or indirect may be the lowest direct gap.", "Measured: band gap 2.42 eV (zincblende, 300 K, indirect).", "Measured: band gap 2.23 eV (3C, 298 K, indirect).", "Measured: band gap 2.2 eV (β (cubic, diamond-type)).", "Measured: cohesive energy 1185 kJ/mol (zinc blende).", "Measured: density 3.21 g/cm³ (β (3C), 293 K).", "Measured: density 3.21 g/cm³ (3C).", "Measured: density 3.2 g/cm³ (cubic, 298 K).", "Measured: formation enthalpy -62.7 kJ/mol (3C, 298 K).", "Measured: formation enthalpy -65 kJ/mol (β, cubic, 298 K).", "Measured: formation enthalpy -65.3 kJ/mol (cubic, beta, 298.15 K).", "Measured: smallest direct gap 6.0 eV (3C, 298 K).", "Measured: smallest direct gap 6.0 eV (cubic, 300 K).", "Measured: volume 10.35 Å³/atom (diffraction)."], "notes_on_the_results": {"notes": ["One structure of this formula that might lie lower, SiC (space group R3m, with 98 atoms in its primitive cell), went uncalculated, so the energy above the hull may be too low.", "Through its 4 C, Si shares corners with 12 Si (Si–C–Si 109°).", "Another structure of this formula, a measured one (COD 9010158) in space group P6_3mc, is level with the crystal, and has nearly the same volume.", "The relaxed crystal is itself among the listed phases, one from the Materials Project, and the Materials Project or the COD lists a sample in its space group.", "No moments survive from a start with parallel spins.", "The band gap is indirect, from Γ to X. The least direct gap lies at X."]}, "run_times": {"relaxation_and_ground_state": ["r²SCAN single point, 2 runs (2 atoms): 6 s (12×12×12 k-mesh) and 9 s (432 k-points, spin-polarised) on 4 vCPUs (Intel Xeon).", "r²SCAN relaxation (2 atoms, 432 k-points, 4 steps): 5 s on 4 vCPUs (Intel Xeon).", "r²SCAN single point with band energies, 4 runs (2 atoms, 432 k-points): from 3 s (bands at 4 k-points) to 6 s (bands at 23 k-points) on 4 vCPUs (Intel Xeon), summing to 19 s.", "Together these used 2.6 vCPU-minutes."]}}